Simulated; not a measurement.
{"formula": "K3MnZr2S6", "space_group": "C2/m", "property": "band gap", "method": {"name": "HSE06, without phonons or spin–orbit coupling", "program": "dft", "known_error": "In our tests HSE06 left no gap in two magnets that are measured to have one of about 1 eV or more."}, "notes": ["The calculation keeps the crystal's symmetry, so it could miss a gap that needs orbitals or charges to order, or atoms to pair.", "The remaining notes are on the crystal's structure and ground state.", "Without a U, r²SCAN can turn an insulating sulfide or selenide with moments into a metal, as r²SCAN did GaV₄S₈ in our tests, though most such metals had no gap in HSE06 either.", "r²SCAN can give a metal moments that are too large, or that the real one lacks, and can choose the wrong order."], "values": {"band_gap_eV": 0.0}, "structure": {"cell": {"a": 6.583, "b": 11.403, "c": 7.623, "beta": 106.71}, "sites": [["K", "2a", 0, 0, 0], ["K", "4g", 0, 0.3354, 0], ["Mn", "2d", 0, 0.5, 0.5], ["Zr", "4h", 0, 0.1669, 0.5], ["S", "4i", 0.2286, 0, 0.6958], ["S", "8j", 0.2341, 0.3315, 0.6966]], "relaxed_in": "r²SCAN", "starting_structure": "a calculated one from the Alexandria database"}, "ground_state": {"method": "r²SCAN", "program": "dft", "energy_above_hull_meV_per_atom": 30, "band_gap_eV": 0.0, "magnetic_order": "antiferromagnetic"}, "notes_on_the_results": {"notes": ["The remaining notes are on the crystal's structure and ground state.", "The ground state's Fermi level lies about 0.4 eV above a gap of about 1.2 eV, with 2 electrons between them for every 24 atoms."]}, "run_times": {"this_property": ["HSE06 single point with band energies, 2 runs (24 atoms, 30 k-points, bands at 8 k-points, spin-polarised): 1.9 to 2.2 min each on 32 vCPUs (Intel Xeon).", "PBEsol+U single point, 2 runs (24 atoms, 9 k-points, spin-polarised): 10 to 14 s each on 4 vCPUs (Intel Xeon).", "PBEsol+U search for the lowest filling of the orbitals (24 atoms, 9 k-points, spin-polarised, light settings): 20 s on 4 vCPUs (Intel Xeon).", "Together these used 2.3 vCPU-hours."]}}